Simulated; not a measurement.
{"material": "amorphous Ti₅₉Zr₂₄Co₁₇", "nominal_atomic_percent": {"Co": 17.0, "Ti": 59.0, "Zr": 24.0}, "how_its_cells_were_made": "The learned potential PET-OMat-S 1.0 cooled 6 melts of about 100 atoms (starting temperature 1500 to 1800 K) at 12 to 14 K/ps, with its pressure corrected to DFT's, to 45% of their starting temperature, and then to 300 K in a few ps. VASP, in r²SCAN at one k-point, with collinear spin from a ferromagnetic start, then relaxed each glass's atoms and volume at 0 K. So fast a quench leaves more disorder than a real glass has, and the composition may really crystallise or unmix.", "cell": "Number 6 of 6. One cell's values scatter about the glass's.", "atoms_in_the_cell": {"Co": 18, "Ti": 61, "Zr": 25}, "structure": {"method": "A learned potential's quench, relaxed in r²SCAN by VASP.", "cubic_cell_side_angstrom": 12.177, "positions_angstrom": {"Co": [[10.25, 2.74, 2.9], [10.79, 4.07, 5.05], [4.21, 1.93, 6.95], [2.03, 6.02, 5.12], [2.99, 2.33, 2.84], [7.76, 0.25, 3.87], [5.82, 3.31, 11.51], [1.78, 6.05, 10.32], [11.43, 7.98, 8.66], [8.39, 6.78, 2.05], [5.51, 8.2, 5.18], [11.03, 10.27, 3.37], [2.27, 10.48, 8.61], [3.05, 8.2, 4.93], [8.41, 1.88, 8.48], [0.61, 12.17, 0.46], [0.41, 0.22, 8.73], [4.42, 6.76, 1.19]], "Ti": [[3.59, 9.06, 2.02], [10.19, 9.31, 10.46], [5.99, 11.04, 1.88], [1.16, 8.95, 3.91], [10.72, 10.8, 0.85], [3.84, 10.41, 4.38], [10.33, 0.44, 3.28], [0.47, 10.75, 10.6], [6.24, 3.26, 6.52], [1.68, 4.28, 3.57], [8.62, 10.19, 2.63], [7.33, 8.63, 9.89], [9.69, 1.72, 5.67], [11.76, 12.03, 5.58], [8.57, 3.5, 0.74], [3.06, 10.61, 11.53], [9.84, 0.0, 7.71], [2.97, 0.33, 9.41], [4.56, 9.92, 9.48], [1.08, 7.79, 6.61], [9.13, 9.13, 7.76], [11.98, 6.4, 4.43], [5.53, 9.31, 12.02], [0.47, 4.5, 6.41], [8.2, 0.68, 1.55], [3.93, 6.29, 3.43], [8.41, 8.44, 0.33], [7.74, 1.67, 11.03], [11.98, 5.48, 9.0], [10.6, 1.6, 0.7], [0.98, 2.23, 1.58], [4.54, 7.17, 9.28], [0.74, 11.65, 2.96], [5.39, 12.12, 11.43], [2.49, 0.88, 4.72], [0.52, 1.53, 10.8], [6.55, 9.56, 7.08], [9.4, 6.76, 9.44], [1.73, 8.42, 9.45], [3.53, 4.28, 1.41], [10.5, 6.71, 6.77], [4.77, 3.71, 3.85], [3.08, 3.65, 6.03], [4.86, 4.61, 8.32], [11.11, 9.09, 5.5], [7.99, 10.91, 11.93], [3.14, 7.7, 11.71], [1.14, 4.26, 11.73], [11.87, 10.23, 8.0], [3.75, 8.84, 7.07], [9.04, 11.02, 5.45], [1.69, 1.2, 7.0], [1.82, 10.64, 6.22], [3.84, 4.87, 10.87], [2.46, 5.87, 8.08], [6.55, 10.46, 4.53], [4.31, 6.24, 6.16], [9.27, 5.99, 12.08], [0.08, 2.26, 4.39], [9.34, 5.41, 3.82], [7.26, 0.74, 6.63]], "Zr": [[9.03, 4.26, 7.07], [4.51, 11.66, 6.99], [6.47, 5.0, 1.89], [11.24, 4.67, 1.77], [7.36, 11.44, 9.18], [11.9, 7.11, 11.48], [5.25, 0.99, 4.38], [1.01, 9.37, 0.94], [10.7, 7.89, 2.24], [10.42, 3.61, 10.79], [8.48, 8.12, 4.91], [7.79, 2.83, 3.83], [6.27, 8.1, 2.61], [6.69, 5.61, 4.84], [2.02, 3.26, 8.94], [1.52, 6.57, 1.76], [6.24, 6.48, 11.53], [11.26, 2.41, 8.04], [3.23, 2.06, 11.67], [7.51, 4.36, 9.85], [5.49, 1.91, 9.2], [7.07, 6.75, 7.62], [3.23, 12.11, 1.79], [5.69, 2.05, 1.45], [10.18, 0.11, 10.44]]}}, "density": {"method": "The volume that VASP's r²SCAN gave after the learned potential's quench.", "known_error": "Against 31 measured amorphous metals it was 3% high on average, and its root-mean-square error in a change was 9%.", "g_per_cm3": 5.76}}